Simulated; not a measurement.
{"series": "Capture at the (-1/-2) level of interstitials in Hf₀.₅Zr₀.₅O₂ in hafnia's polar orthorhombic form, with Hf and Zr in alternate (001) planes", "what_changes": "the atom that is put in", "about": "These values are gathered from the members' own records, and the series may have further members that aren't given here. A pair of members is compared in the methods that have both. The methods disagree on it if two put it in opposite orders, each by more than any stated margin, and it's otherwise too close to tell if one is within that margin. Signs are counted likewise. A percentage is null where the mean size is within the margin. Agreement between methods doesn't show that they're right.", "quantities": [{"quantity": "the level above the valence band, in eV", "methods_and_checks": ["DFT, in supercells of 120 to 224 sites, with the screened hybrid HSE06, r²SCAN with 1/ε∞ of exact exchange (DD-r²SCAN), the middle-range hybrid HISS and plain r²SCAN. Each has its own band edges and its own curves, along the line between the two charges' minima. A small v is a vacancy. HSE06's levels passed their lab check, missing 55 measured ones, mostly in Si, Ge and GaN, by 0.13 eV on average (10% of the gap), while HISS's and r²SCAN's failed it. HSE06's differences within a host missed by 0.14 eV, nearly their own mean size, its only three in oxides were about 0.4 eV too shallow, and no gate oxide or silicon nitride was checked."], "members": [{"member": "N_i", "note": "-2 is never the stable charge. Its own record has further notes.", "HSE06": 4.23, "DD-r²SCAN": 4.47, "HISS": 4.89, "r²SCAN": 3.27}, {"member": "O_i", "note": "-1 is never the stable charge.", "HSE06": 1.75, "DD-r²SCAN": 2.12, "HISS": 2.23, "r²SCAN": 1.07}], "agreement": {"margin": 0.03, "all methods": {"on_each_member's_sign": {"agree": 2, "disagree": 0}, "on_each_pair's_order": {"agree": 1, "disagree": 0}}, "DD-r²SCAN against HSE06": {"on_each_member's_sign": {"agree": 2, "disagree": 0}, "on_each_pair's_order": {"agree": 1, "disagree": 0}, "mean_difference": 0.305, "mean_absolute_difference_as_percent_of_the_mean_size": 10.2, "mean_absolute_difference_in_changes_between_members_as_percent_of_their_mean_size": 5.2}, "HISS against HSE06": {"on_each_member's_sign": {"agree": 2, "disagree": 0}, "on_each_pair's_order": {"agree": 1, "disagree": 0}, "mean_difference": 0.57, "mean_absolute_difference_as_percent_of_the_mean_size": 19.1, "mean_absolute_difference_in_changes_between_members_as_percent_of_their_mean_size": 7.3}, "r²SCAN against HSE06": {"on_each_member's_sign": {"agree": 2, "disagree": 0}, "on_each_pair's_order": {"agree": 1, "disagree": 0}, "mean_difference": -0.82, "mean_absolute_difference_as_percent_of_the_mean_size": 27.4, "mean_absolute_difference_in_changes_between_members_as_percent_of_their_mean_size": 11.3}}}, {"quantity": "the mean of the two charges' relaxation energies, in eV", "methods_and_checks": ["DFT, in supercells of 120 to 224 sites, with the screened hybrid HSE06, r²SCAN with 1/ε∞ of exact exchange (DD-r²SCAN), the middle-range hybrid HISS and plain r²SCAN. Each has its own band edges and its own curves, along the line between the two charges' minima. A small v is a vacancy. These missed their lab check: 20 in HSE06, mostly in GaN, were too large by 0.17 eV on average (53% of their mean), as an offset and not a factor, though changes within a host were good to 28%."], "members": [{"member": "N_i", "note": "-2 is never the stable charge. Its own record has further notes. HSE06's, DD-r²SCAN's, HISS's and r²SCAN's rest on an extended curve.", "HSE06": 3.08, "DD-r²SCAN": 3.1, "HISS": 3.33, "r²SCAN": 2.77}, {"member": "O_i", "note": "-1 is never the stable charge. r²SCAN's rests on an extended curve.", "HSE06": 1.66, "DD-r²SCAN": 1.71, "HISS": 1.85, "r²SCAN": 1.4}], "agreement": {"margin": 0.03, "all methods": {"on_each_member's_sign": {"agree": 2, "disagree": 0}, "on_each_pair's_order": {"agree": 1, "disagree": 0}}, "DD-r²SCAN against HSE06": {"on_each_member's_sign": {"agree": 2, "disagree": 0}, "on_each_pair's_order": {"agree": 1, "disagree": 0}, "mean_difference": 0.035, "mean_absolute_difference_as_percent_of_the_mean_size": 1.5, "mean_absolute_difference_in_changes_between_members_as_percent_of_their_mean_size": 2.1}, "HISS against HSE06": {"on_each_member's_sign": {"agree": 2, "disagree": 0}, "on_each_pair's_order": {"agree": 1, "disagree": 0}, "mean_difference": 0.22, "mean_absolute_difference_as_percent_of_the_mean_size": 9.3, "mean_absolute_difference_in_changes_between_members_as_percent_of_their_mean_size": 4.2}, "r²SCAN against HSE06": {"on_each_member's_sign": {"agree": 2, "disagree": 0}, "on_each_pair's_order": {"agree": 1, "disagree": 0}, "mean_difference": -0.285, "mean_absolute_difference_as_percent_of_the_mean_size": 12.0, "mean_absolute_difference_in_changes_between_members_as_percent_of_their_mean_size": 3.5}}}, {"quantity": "the classical barrier to capturing an electron, in eV, where the level is in the gap and the curves give one under 2.5", "methods_and_checks": ["DFT, in supercells of 120 to 224 sites, with the screened hybrid HSE06, r²SCAN with 1/ε∞ of exact exchange (DD-r²SCAN), the middle-range hybrid HISS and plain r²SCAN. Each has its own band edges and its own curves, along the line between the two charges' minima. A small v is a vacancy. These missed their lab check: half of 16 in HSE06 were 0.12 to 2.3 eV where the measured activation energy is under 0.09, so a high one doesn't show that the real capture is slow."], "members": [{"member": "N_i", "note": "-2 is never the stable charge. Its own record has further notes. HSE06's is 0.2 to 0.3, by where the extension begins. DD-r²SCAN's rests on an extended curve."}, {"member": "O_i", "note": "-1 is never the stable charge."}]}, {"quantity": "the classical barrier to capturing a hole, in eV, where the level is in the gap and the curves give one under 2.5", "methods_and_checks": ["DFT, in supercells of 120 to 224 sites, with the screened hybrid HSE06, r²SCAN with 1/ε∞ of exact exchange (DD-r²SCAN), the middle-range hybrid HISS and plain r²SCAN. Each has its own band edges and its own curves, along the line between the two charges' minima. A small v is a vacancy. These missed their lab check: half of 16 in HSE06 were 0.12 to 2.3 eV where the measured activation energy is under 0.09, so a high one doesn't show that the real capture is slow."], "members": [{"member": "N_i", "note": "-2 is never the stable charge. Its own record has further notes.", "r²SCAN": 0.09}, {"member": "O_i", "note": "-1 is never the stable charge. HSE06's, DD-r²SCAN's, HISS's and r²SCAN's rest on an extended curve.", "HSE06": 0.02, "DD-r²SCAN": 0.09, "HISS": 0.06, "r²SCAN": 0.0}]}]}